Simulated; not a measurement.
{"formula": "CaV2O6", "space_group": "C2/m", "property": "relaxed structure and ground state", "method": {"name": "r²SCAN+rVV10", "program": "dft", "in_general": "The crystal is relaxed with density functional theory in a plane-wave PAW code, using r²SCAN+rVV10, with spin. That is r²SCAN, a meta-GGA functional, with the nonlocal rVV10 term for dispersion forces. DFT starts from a learned potential's guess (PET-MAD or PET-OMat) where that lies near the starting structure, and from the starting structure too where the guess goes far. A few collinear magnetic orders are tried wherever a moment survives, and the relaxation keeps the starting symmetry unless such an order lowers it. All this is at 0 K, for perfectly ordered crystals, without zero-point energy, spin–orbit coupling or a Hubbard U."}, "structure": {"cell": {"a": 9.726, "b": 3.629, "c": 7.103, "beta": 105.16}, "sites": [["Ca", "2a", 0, 0, 0], ["V", "4i", 0.2251, 0, 0.6662], ["O", "4i", 0.0706, 0, 0.7141], ["O", "4i", 0.259, 0, 0.4015], ["O", "4i", 0.3508, 0, 0.8786]], "relaxed_in": "r²SCAN+rVV10", "starting_structure": "a calculated one from the Materials Project", "before_relaxation": {"space_group": "C2/m", "cell": {"a": 10.053, "b": 3.643, "c": 7.138, "beta": 104.05}, "sites": [["Ca", "2a", 0, 0, 0], ["V", "4i", 0.2327, 0, 0.6695], ["O", "4i", 0.0832, 0, 0.723], ["O", "4i", 0.2498, 0, 0.3978], ["O", "4i", 0.3567, 0, 0.8769]]}}, "values": {"volume_Å3_per_atom": 13.44, "density_g_per_cm3": 3.27, "formation_energy_eV_per_atom": -2.843, "cohesive_energy_eV_per_atom": 6.08, "band_gap_eV": 3.16, "least_direct_gap_eV": 3.16, "magnetic_order": "none"}, "notes_on_the_results": {"notes": ["Relaxed CaV₂O₆: space group C2/m, 9 atoms in the primitive cell, 13.44 Å³ per atom, 3.27 g/cm³", "Neighbours: Ca has 6 O (2 at 2.31 and 4 at 2.34 Å) [CaO₆ octahedron, angles 78 to 102°]. V has 5 O (2 at 1.62 to 1.68 and 3 at 1.89 to 1.99 Å, the nearest two 108° apart). O1 has 1 V at 1.62 Å and 1 Ca at 2.31 Å. O2 has 3 V (2 at 1.89 and 1 at 1.99 Å). O3 has 1 V at 1.68 Å and 2 Ca at 2.34 Å. The shortest V–V distance is 3.12 Å, Ca–V 3.57 Å and Ca–Ca 3.63 Å.", "DFT ends in this structure both from the starting structure and from a learned potential's guess.", "Formation energy: −2.843 eV per atom, from fcc Ca (space group Fm-3m), bcc V (space group Im-3m) and O₂ molecules.", "Magnetism: no moments survive from a start with parallel spins.", "Band gap (r²SCAN+rVV10): 3.16 eV, direct, at the zone-boundary point k = (1, 0, 0). The conduction bands are as low at the zone-boundary point k = (0.5, 0.5, 0), to within 0.01 eV. Here k is in the reciprocal axes of the conventional cell."]}, "run_times": {"this_calculation": ["r²SCAN+rVV10 single point, 3 runs (9 atoms): from 13 s (300 k-points) to 17 s (100 k-points, spin-polarised) on 4 vCPUs (Intel Xeon), summing to 47 s.", "r²SCAN+rVV10 relaxation, 3 runs (9 atoms): from 8 s (100 k-points, 2 steps) to 26 s (80 k-points, 11 steps) on 16 vCPUs (Intel Xeon), summing to 44 s.", "r²SCAN+rVV10 relaxation (9 atoms, 60 k-points, 6 steps): 6 s on 4 vCPUs (AMD EPYC).", "r²SCAN+rVV10 single point with band energies (9 atoms, 100 k-points, bands at 155 k-points): 5 s on 16 vCPUs (Intel Xeon).", "r²SCAN+rVV10 single point with band energies (9 atoms, 100 k-points, bands at 12 k-points): 9 s on 4 vCPUs (Intel Xeon).", "Together these used 17 vCPU-minutes."]}}